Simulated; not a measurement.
{"formula": "Ba2IrPdGa6", "space_group": "R-3m", "property": "relaxed structure and formation energy", "method": {"name": "r²SCAN", "program": "dft", "known_error": "On alloys and other crystals with few anions or none in our tests, it missed measured formation enthalpies by 0.05 eV per atom and volumes by 1.5% on average. Its competing phases and elements may have used any of our builds. Put on one zero, their energies agreed within 0.13 meV per atom in nine of ten, but about one magnetic run in fifty ended in another state."}, "notes": ["A learned potential took the relaxation's first steps, and DFT finished it. No distortion of lower symmetry was looked for, except any that an order of spins or orbitals brings, so the crystal may be unstable against one.", "The values with spin–orbit coupling rest on a further run, with no atom moved. All the others leave it out.", "The hull is built from a list of measured and predicted phases of these elements, in the same method. Most of those were relaxed by a learned potential and then loosely by DFT, which in a few left the potential's cell as it was.", "In our tests the cohesive energies of 22 transition metals missed by 0.4 eV per atom on average, and a compound carries its elements' errors in proportion.", "The states at the Fermi level are averaged over about 0.1 eV.", "Our list of phases has no other structure of this formula, so none was compared."], "values": {"formation_energy_eV_per_atom": -0.577, "energy_above_hull_meV_per_atom": 32, "cohesive_energy_eV_per_atom": 3.81, "band_gap_eV": 0.0, "states_at_fermi_level_per_eV_per_atom": 0.47, "unenhanced_sommerfeld_coefficient_mJ_per_K2_per_mol_of_atoms": 1.1, "density_g_per_cm3": 7.36, "volume_Å3_per_atom": 22.38, "magnetic_order": "none", "formation_energy_with_spin_orbit_eV_per_atom": -0.573, "band_gap_with_spin_orbit_eV": 0.0, "states_at_fermi_level_with_spin_orbit_per_eV_per_atom": 0.51, "dimensions_of_bonding": 3, "is_polar": false, "nearest_neighbours_Å": {"Ir–Ga": 2.46, "Pd–Ga": 2.55, "Ba–Ga": 3.53}, "neighbours": {"Ba": "12 Ga (3 at 3.53 and 9 at 3.57 Å), 1 Ir at 3.68 Å, 3 Pd at 3.88 Å and 3 Ba at 4.07 Å", "Ir": "6 Ga at 2.46 Å and 2 Ba at 3.68 Å", "Pd": "6 Ga at 2.55 Å and 6 Ba at 3.88 Å [icosahedron]", "Ga": "1 Ir at 2.46 Å, 1 Pd at 2.55 Å, 4 Ga (2 at 2.67 and 2 at 2.93 Å) and 4 Ba (1 at 3.53 and 3 at 3.57 Å)"}, "lowest_mixture_of_other_formulas": [{"formula": "BaIrGa3", "space_group": "Imma", "share_of_atoms": 0.5, "formation_energy_eV_per_atom": -0.593, "structure_is_from": "OQMD"}, {"formula": "BaGa4", "space_group": "I4/mmm", "share_of_atoms": 0.25, "formation_energy_eV_per_atom": -0.509, "structure_is_from": "the Materials Project"}, {"formula": "BaPd2Ga2", "space_group": "P2_1/c", "share_of_atoms": 0.25, "formation_energy_eV_per_atom": -0.739, "structure_is_by_analogy": true}], "energy_above_that_mixture_meV_per_atom": 32}, "structure": {"cell": {"a": 6.605, "c": 17.768}, "sites": [["Ba", "6c", 0, 0, 0.207], ["Ir", "3a", 0, 0, 0], ["Pd", "3b", 0, 0, 0.5], ["Ga", "18h", 0.1346, 0.8654, 0.6145]], "relaxed_in": "r²SCAN", "before_relaxation": {"source": "a calculated one from the Alexandria database", "space_group": "R-3m", "cell": {"a": 6.686, "c": 17.93}, "sites": [["Ba", "6c", 0, 0, 0.2093], ["Ir", "3a", 0, 0, 0], ["Pd", "3b", 0, 0, 0.5], ["Ga", "18h", 0.1361, 0.8639, 0.6131]]}}, "notes_on_the_results": {"notes": ["The formation energy is relative to bcc Ba, fcc Ir, fcc Pd (ferromagnetic in r²SCAN, unlike the real metal; the moments lower that metal by about 10 meV per Pd atom) and α-Ga.", "No lower state came from starting with parallel or opposed spins."]}, "run_times": {"relaxation_and_ground_state": ["The learned potential PET-MAD, first guess at the structure, which DFT may not use (10 atoms): 13 s on 4 vCPUs (AMD EPYC).", "r²SCAN single point, 6 runs (10 atoms): from 10 s (200 k-points, light settings) to 24 s (432 k-points) on 4 vCPUs, summing to 92 s.", "r²SCAN single point, 3 runs (20 atoms, spin-polarised, light settings): from 8 s (81 k-points) to 25 s (100 k-points) on 16 vCPUs (AMD EPYC), summing to 53 s.", "r²SCAN relaxation (10 atoms, 6×6×6 k-mesh, 5 steps): 10 s on 16 vCPUs (AMD EPYC).", "r²SCAN single point with band energies (10 atoms, 6×6×6 k-mesh, bands at 111 k-points): 12 s on 16 vCPUs (AMD EPYC).", "r²SCAN single point with density of states (10 atoms, 108 k-points, 864-point k-mesh for the density of states): 11 s on 16 vCPUs (AMD EPYC).", "r²SCAN+SOC single point with density of states (10 atoms, 108 k-points, 864-point k-mesh for the density of states): 24 s on 16 vCPUs (AMD EPYC).", "Together these used 36 vCPU-minutes."]}}